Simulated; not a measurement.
{"formula": "Tl4Mg3SnF12", "space_group": "Im-3m", "property": "relaxed structure and formation energy", "method": {"name": "r²SCAN", "program": "our DFT code", "known_error": "On oxides and halides in our tests, it missed measured formation enthalpies by 0.07 eV per atom and volumes by 1% on average. Its competing phases and elements may have used any of our builds. Put on one zero, their energies agreed within 0.13 meV per atom in nine of ten, but about one magnetic run in fifty ended in another state."}, "notes": ["A learned potential took the relaxation's first steps, and DFT finished it. No distortion of lower symmetry was looked for, except any that an order of spins or orbitals brings, so the crystal may be unstable against one.", "The values with spin–orbit coupling rest on a further run, with no atom moved. All the others leave it out. In our tests on six compounds, our DFT code and VASP differed by 0.01 eV per atom on average in the coupling's effect on the formation energy.", "The hull is built from a list of measured and predicted phases of these elements, in the same method. Most of those were relaxed by a learned potential and then loosely by DFT, which in a few left the potential's cell as it was.", "Without spin–orbit coupling, which lowers free atoms of Tl, Pb, Bi and Po, the cohesive energy is too high.", "A label such as F1 counts that element's sites, in the structure's order.", "The formation energy is relative to hcp Tl, hcp Mg, grey Sn and F₂ molecules.", "Our list of phases has no other structure of this formula, so none was compared.", "Without spin–orbit coupling, the gap in r²SCAN of a halide of Tl or Pb is typically about 10% too narrow.", "With spin–orbit coupling a gap in r²SCAN is usually too narrow, so it needn't be nearer the real one than the gap without."], "caution": "Some of these results are doubtful; see the notes after them.", "structure": {"cell": {"a": 8.453}, "sites": [["Tl", "8c", 0.25, 0.25, 0.25], ["Mg", "6b", 0, 0.5, 0.5], ["Sn", "2a", 0, 0, 0], ["F", "12d", 0.25, 0, 0.5], ["F", "12e", 0.2739, 0, 0]], "relaxed_in": "r²SCAN", "before_relaxation": {"source": "a calculated one from the Alexandria database", "space_group": "Im-3m", "cell": {"a": 8.587}, "sites": [["Tl", "8c", 0.25, 0.25, 0.25], ["Mg", "6b", 0, 0.5, 0.5], ["Sn", "2a", 0, 0, 0], ["F", "12d", 0.25, 0, 0.5], ["F", "12e", 0.2735, 0, 0]]}}, "values": {"formation_energy_eV_per_atom": -2.806, "energy_above_hull_meV_per_atom": 55, "cohesive_energy_eV_per_atom": 4.17, "band_gap_eV": 3.57, "density_g_per_cm3": 6.8, "volume_Å3_per_atom": 15.1, "magnetic_order": "none", "formation_energy_with_spin_orbit_eV_per_atom": -2.765, "band_gap_with_spin_orbit_eV": 3.31, "dimensions_of_bonding": 3, "is_polar": false, "nearest_neighbours_Å": {"Mg–F": 1.91, "Sn–F": 2.32, "Tl–F": 2.99}, "neighbours": {"Tl": "12 F (6 at 2.99 and 6 at 3.00 Å) [TlF₁₂ cuboctahedron]", "Mg": "6 F (2 at 1.91 and 4 at 2.11 Å) [MgF₆ octahedron, uneven bonds]", "Sn": "6 F at 2.32 Å [SnF₆ octahedron]", "F1": "2 Mg at 2.11 Å (180° apart) and 4 Tl at 2.99 Å", "F2": "1 Mg at 1.91 Å, 1 Sn at 2.32 Å and 4 Tl at 3.00 Å"}, "shortest_distances_of_other_pairs_Å": {"Tl–Mg": 3.66, "Tl–Sn": 3.66}, "lowest_mixture_of_other_formulas": [{"formula": "TlMgF3", "space_group": "Pm-3m", "share_of_atoms": 0.75, "formation_energy_eV_per_atom": -3.069, "structure_is_from": "the Materials Project"}, {"formula": "TlSnF3", "space_group": "Cc", "share_of_atoms": 0.25, "formation_energy_eV_per_atom": -2.239, "structure_is_from": "the Materials Project"}], "energy_above_that_mixture_meV_per_atom": 55}, "notes_on_the_results": {"notes": ["Through its 12 F, Tl shares faces with 6 Tl, 6 Mg and 2 Sn, and corners with 12 Tl. Through its 6 F, Mg shares faces with 8 Tl, and corners with 4 Mg (Mg–F–Mg 180°) and 2 Sn. Through its 6 F, Sn shares faces with 8 Tl, and corners with 6 Mg.", "No moments survive from a start with parallel spins.", "Whether the band gap is direct is left open, since the calculated cell is nearly 4 copies of a smaller one, whose bands it folds together."]}, "run_times": {"relaxation_and_ground_state": ["The learned potential PET-MAD, first guess at the structure, which DFT may not use (20 atoms): 12 s on 4 vCPUs (Intel Xeon).", "Our DFT code, r²SCAN single point, 2 runs (20 atoms): 10 s (3×3×3 k-mesh) and 24 s (32 k-points, spin-polarised) on 4 vCPUs (Intel Xeon).", "Our DFT code, r²SCAN relaxation (20 atoms, 32 k-points, 4 steps): 19 s on 4 vCPUs (Intel Xeon).", "Our DFT code, r²SCAN relaxation (20 atoms, 5×5×5 k-mesh, 2 steps): 7 s on 16 vCPUs (Intel Xeon).", "Our DFT code, r²SCAN single point with band energies, 2 runs (20 atoms, 32 k-points): 15 s (bands at 27 k-points) and 21 s (bands at 21 k-points) on 4 vCPUs (Intel Xeon).", "Our DFT code, r²SCAN+SOC single point with band energies, 2 runs (20 atoms, 3×3×3 k-mesh): 9 s (bands at 8 k-points) and 23 s (with a search for the band edges over many further k-points) on 16 vCPUs (Intel Xeon).", "Together these used 17 vCPU-minutes."]}}